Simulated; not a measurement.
{"formula": "Hg2CdZnS4", "space_group": "I-42m", "property": "Seebeck coefficient against doping and temperature", "of": {"carriers": "electrons"}, "method": {"name": "Boltzmann equation at a constant relaxation time, on HSE06's bands with spin–orbit coupling, as our own script fitted them to its levels and r²SCAN's", "program": "The DFT code and BoltzTraP2 26.3.1", "known_error": "In our tests on 16 doped crystals with gaps under 1 eV in r²SCAN, it missed 66 measured coefficients by 20 μV/K in the median, and nine in ten by under 70."}, "notes": ["BoltzTraP2 interpolated the bands from 158 k-points that symmetry leaves distinct, and misses further points near the edges by about 1 meV.", "Each mass is that of one parabolic band with as many electrons and the same conductivity or Seebeck coefficient.", "The values without an axis are for grains of all orientations side by side.", "While one sign of carrier conducts, the coefficient depends on how the relaxation time changes with energy, and not on its length. The second set of values has scattering in proportion to the density of states, which in doped crystals missed measurements by more, nearly always falling short, and sometimes had the wrong sign.", "The highest power factor is sought among the dopings of 10¹⁷ to 10²¹ per cm³ that give the coefficient the carriers' own sign, and leave the Fermi level within 0.5 eV of the gap.", "Doping only moves the Fermi level in the static crystal's bands, which is crude at 10²¹ per cm³. Phonon drag and polarons are left out, and whether the crystal can be so doped or so heated isn't calculated."], "caution": "Some of these results are doubtful; see the notes after them.", "values": {"net_doping_per_cm3": [1e+18, 1e+19, 1e+20, 1e+21], "seebeck_coefficient_microvolt_per_K": {"300 K": [-236, -84, -23, null], "600 K": [-327, -149, -47, null], "900 K": [-384, -198, -70, null]}, "seebeck_coefficient_with_scattering_by_density_of_states_microvolt_per_K": {"300 K": [-186, -49, -6, null], "600 K": [-270, -98, -13, null], "900 K": [-322, -139, -23, null]}, "seebeck_coefficient_by_axis_microvolt_per_K": {"a": {"300 K": [-236, -84, -23, null], "600 K": [-326, -149, -47, null], "900 K": [-383, -197, -69, null]}, "c": {"300 K": [-236, -84, -24, null], "600 K": [-327, -150, -47, null], "900 K": [-385, -199, -71, null]}}, "conductivity_over_relaxation_time_1e18_per_ohm_m_s": {"300 K": [0.2, 1.8, 13, null], "600 K": [0.19, 1.7, 13, null], "900 K": [0.17, 1.6, 12, null]}, "conductivity_over_relaxation_time_by_axis_1e18_per_ohm_m_s": {"a": {"300 K": [0.21, 1.9, 13, null], "600 K": [0.19, 1.8, 13, null], "900 K": [0.17, 1.7, 12, null]}, "c": {"300 K": [0.19, 1.8, 13, null], "600 K": [0.18, 1.7, 12, null], "900 K": [0.17, 1.6, 12, null]}}, "undoped_seebeck_coefficient_microvolt_per_K": {"900 K": -502}, "undoped_seebeck_coefficient_with_scattering_by_density_of_states_microvolt_per_K": {"900 K": -751}, "undoped_seebeck_coefficient_by_axis_microvolt_per_K": {"a": {"900 K": -509}, "c": {"900 K": -488}}, "undoped_conductivity_over_relaxation_time_1e18_per_ohm_m_s": {"900 K": 0.0013}, "undoped_conductivity_over_relaxation_time_by_axis_1e18_per_ohm_m_s": {"a": {"900 K": 0.0013}, "c": {"900 K": 0.0012}}, "undoped_carriers_of_each_sign_per_cm3": {"900 K": 6100000000000000.0}, "fermi_level_above_the_conduction_band_bottom_eV": {"300 K": [0.0, 0.12, 0.46, null], "600 K": [-0.06, 0.09, 0.45, null], "900 K": [-0.15, 0.06, 0.43, null]}, "conductivity_mass_in_electron_masses": {"300 K": [0.14, 0.15, 0.22, null], "600 K": [0.15, 0.16, 0.22, null], "900 K": [0.16, 0.17, 0.23, null]}, "seebeck_mass_in_electron_masses": {"300 K": [0.13, 0.14, 0.17, null], "600 K": [0.14, 0.14, 0.17, null], "900 K": [0.14, 0.15, 0.17, null]}, "highest_power_factor_over_relaxation_time_1e10_W_per_m_K2_s": {"300 K": 1.4, "600 K": 3.9, "900 K": 7.0}, "doping_at_that_power_factor_per_cm3": {"300 K": 4e+18, "600 K": 1e+19, "900 K": 3e+19}, "seebeck_coefficient_at_that_power_factor_microvolt_per_K": {"300 K": -130, "600 K": -134, "900 K": -135}, "gap_of_these_bands_eV": 1.38}, "structure": {"cell": {"a": 5.783, "c": 11.514}, "sites": [["Hg", "4d", 0, 0.5, 0.25], ["Cd", "2a", 0, 0, 0], ["Zn", "2b", 0, 0, 0.5], ["S", "8i", 0.2349, 0.2349, 0.3835]], "relaxed_in": "r²SCAN", "starting_structure": "a calculated one from the Alexandria database"}, "ground_state": {"method": "r²SCAN", "program": "dft", "energy_above_hull_meV_per_atom": 24, "magnetic_order": "none"}, "notes_on_the_results": {"notes": ["The bands are r²SCAN's, corrected by a fit to HSE06's own levels at 53 k-points. Near the edges the fit misses a point that is left out of it by about 6 meV, on average.", "The bands have a gap of 1.38 eV, against a gap of 0.75 eV in r²SCAN with spin–orbit coupling.", "Within 0.3 eV of their bottom, the conduction bands have minima at Γ (one valley).", "The undoped values hang on the gap, and the coefficient above all on the assumption that electrons and holes have the same relaxation time. At 900 K they hold only for a perfect crystal, since a real one's defects can outnumber so few carriers. At 900 K the coefficient can be tens of μV/K off, since the sums count no state over 18 kT from the Fermi level. At 300 and 600 K the gap is too wide for the sums to give them.", "A null Seebeck coefficient at one doping is where the Fermi level would lie over 0.5 eV beyond the gap, which wasn't calculated.", "The remaining notes are on the crystal's structure and ground state.", "Without spin–orbit coupling, a narrow gap in r²SCAN of a compound of Sb, Te, Hg or Tl can be too wide as well as too narrow."]}, "run_times": {"this_property": ["r²SCAN+SOC single point with band energies, 4 runs (8 atoms, 5×5×5 k-mesh): from 14 s (bands at 20 k-points) to 26 s (bands at 66 k-points) on 16 vCPUs (AMD EPYC), summing to 80 s.", "r²SCAN+SOC single point with band energies (8 atoms, 5×5×5 k-mesh, bands at 5 k-points): 48 s on 4 vCPUs (AMD EPYC).", "Gaussian-process model of a hybrid's correction to the bands, 3 runs: 1 to 2 s each on 4 vCPUs (AMD EPYC), summing to 4 s.", "HSE06+SOC single point with band energies, 2 runs (8 atoms, 16 k-points, light settings): 3.2 min (bands at 20 k-points) and 4.0 min (bands at 28 k-points) on 16 vCPUs (AMD EPYC).", "BoltzTraP2, band interpolation and Boltzmann transport (8 atoms, 10 bands, 158 irreducible k-points): 7 s on 4 vCPUs (AMD EPYC).", "BoltzTraP2, band interpolation and search for valleys (8 atoms, 10 bands, 158 irreducible k-points): 7 s on 4 vCPUs (AMD EPYC).", "Together these used 2.4 vCPU-hours."]}}